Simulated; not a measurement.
{"title": "A matched pair for the selective deposition of HfO₂: Hf(NMe₂)₄, with butanal as the inhibitor, on W(110) and on AlN", "precursor": "Hf(NMe₂)₄ [tetrakis(dimethylamido)hafnium]", "inhibitor": "butanal", "co-reactant": "H₂O [water]", "series": ["Selective deposition: Hf(NMe₂)₄ [tetrakis(dimethylamido)hafnium], after each inhibitor, on two surfaces. The first is bare W(110), and the second is AlN(0001), with NH₂ on three in four of the top Al atoms and NH₃ on the rest", "Selective deposition: Hf(NMe₂)₄ [tetrakis(dimethylamido)hafnium], after butanal, on two surfaces. The first is bare W(110), and the second is each member in turn"], "method": "Plane-wave PAW DFT, on periodic slabs. Learned potentials quenched any glass and proposed the poses and paths, and r²SCAN+rVV10 refined the lowest, so it gives the structures, bond lengths and charges. The other functionals' energies are single points on those structures, with hybrids only where the slab has a gap. A lower pose or path may exist, and only a few sorts of first reaction were searched. On a layer those were up to three sorts at what is left of the surface, and one attack on the inhibitor.", "known_errors": "Such calculations failed our test of whether they predict a measured selectivity. A kinetic rule, which we fixed beforehand, turned their energies into a call of growth on one surface, on the other, or with no selectivity. It was right for 22 of 50 published cases (44%), where always saying “no selectivity” is right for 25. Of the 25 selective cases it got 6 and had 3 backwards, and it called 9 of the other 25 selective. Where all the functionals agreed it was right for 19 of 38. On 24 further cases it got 11, as does that same guess. This tests the slabs, the energies and that rule together, and says nothing of any one energy's accuracy. The simpler comparisons of rates that are given here weren't tested themselves, and neither they nor the methods' agreement should be read as a forecast of whether or where a film grows. Each surface is one small, ideal patch, which is taken to stay as it is. A rate is that of the most reactive site that was found, however scarce, so a face with few such sites can seem as reactive as one with many. Steps, grain boundaries, dirt, later reactions, the precursor's decomposition in the gas and the growth of nuclei are left out, so a ratio of first steps' rates isn't a film's selectivity. This method's transition states missed our check against measurements: r²SCAN+rVV10 put 18 of 19, mostly of small molecules on silicon and metals, lower against the gas than experiments do, and was off by 0.38 eV on average (76% of their mean size, or 3.7 decades in a rate at 250 °C), and rev-vdW-DF2 by 0.30 eV (59%). A second check judged r²SCAN+rVV10's mean errors by pass marks that we fixed beforehand. Its measurements are mostly of small molecules, and its desorptions mostly of weakly bound ones, near 200 K. The 55 free-energy barriers to desorption from metals were 22% off, mostly too high, which passes, but is no better than guessing one value for all (rev-vdW-DF2 was 30% off, mostly too low, and misses). Without Au and Ag r²SCAN+rVV10's error is 32%, which would miss. The 31 on bare oxides and graphite were 18% off, which passes (rev-vdW-DF2 was 29% off, and misses). The 20 prefactors of desorption were 1.5 decades off, mostly too high, which only just passes, but is no better than guessing one value for all. The 16 free-energy barriers to a first reaction on metals were 26% off, mostly too low, which misses (rev-vdW-DF2 was 26% off, mostly too low, and misses). The 14 free-energy barriers to a layer's decomposition on metals were 51% off, mostly too high, which misses, and is no better than guessing one value for all (rev-vdW-DF2 was 50% off, and misses). The worst was four times too high, in a perfect layer that left its fragments no free site, and 3 more layers gave no value. The 10 chances that a precursor reacts at a collision were 4.2 decades off, too high in 8, which misses, and is no better than guessing one value for all (rev-vdW-DF2 was 4.0 decades off, too high in 8, and misses). About half of those references are our estimates from the dose that saturates a face, whereas the calculation is for its best site. The 12 chances that H₂ or CH₄ reacts at a collision with a metal were 1.6 decades off, too high in 12, which passes (rev-vdW-DF2 was 1.0 decades off, too high in 10, and passes). The 43 full layers' densities were 27% off, which misses. On metals the outcome was right for 42 of 43 molecules that react on heating, and 18 of 27 that leave whole, which misses. Another 5 of its slowest cases hadn't ended. No rate was checked for a precursor of Mo, Ru or Hf, on a native oxide, or for any precursor on a layer.", "definitions": "Energies are electronic ones, in eV, with no zero-point term. A binding energy, a top and a reaction energy count from the surface and the molecule apart, and are negative where they lie lower. A reaction's top is its highest saddle, or what stands in for one, and its products may lie higher still. Its barrier is that top above the whole molecule's bound state, as it's given. No barrier was searched between that state and the gas or a path's start, so the desorption barrier is taken as the binding's size. A reaction's values are those of the site where its path was followed, and its product may lie lower at another. A table of the fastest reaction's rates takes each method's own fastest at each temperature. But on a layer each reaction's way in from the gas was followed too, and gives the top where it's the harder step. A layer's loss counts from the intact layer, with any co-reactant apart. It's that of one of the better-held molecules, so a weaker one may go sooner, and the last ones later. A method that has no value for it is given r²SCAN+rVV10's in the fates. Those and the uptakes are a freshly dosed layer's, before any co-reactant. A star marks what is bound to the surface, and ·H a molecule or ligand that has taken up a hydrogen.", "rates": {"about": "Rates are by transition-state theory, from each named method's energies on r²SCAN+rVV10's structures, with a value for each temperature. The spread is the range of the methods' logarithms. rev-vdW-DF2 and optB88-vdW are close kin, so their agreement shows little. Gases are ideal, with their translation, rigid rotation, symmetry number and spin. Calculated vibrations are r²SCAN+rVV10's harmonic ones, of the whole molecule and of the surface's light atoms that it engages. A small imaginary one counts as real, and any under 50 cm⁻¹ is raised to that. Estimated vibrations come from a rule of ours, which turns a gas's rigid motions into soft vibrations and is fitted to calculated ones, so their prefactors are only typical ones. On 919 calculated states, most of them outside that fit, it misses the free energy's thermal part by 12% on average (about 13-fold in a rate at 280 °C), and by far more with bulky ligands, so it's shifted to match a like calculated state where there is one. For a bulky precursor that is bonded or reacting on an insulator's layer, that shift instead comes from fits of ours to how tightly its structure is held, made on about 4,000 calculated states. With each face left out in turn, they miss those states' thermal part by 5% on average (about threefold in a rate at 250 °C). They're less sure in the most crowded states, and at a top that is no saddle. On a conductor's layer the same fits are used, and are less sure, since they were made on insulators. They're corrected there by half of their mean miss on the clean face, for that precursor or else for others. Every site is taken to cover 0.2 nm², to match the calculated one, to ignore its neighbours and to trap each molecule that strikes it while it's empty. Desorption follows from that by detailed balance. “At once” marks a constant over kT/h, about 10¹³ s⁻¹, where this theory fails and no spread is given. A reaction's rate is how fast an unreacted site is converted for good, if that were its only reaction. A product can fall back until its by-product leaves, or until a further step uses it up, which is assumed to take a second. Only the time that a site spends unreacted is counted, so a rate can exceed that step's. A layer's group that leaves as a molecule counts as lost only once it's in the gas. An H atom that splits off an arriving molecule on a metal is assumed not to return. The rate includes the wait for a molecule, so it can't exceed the collisions, and methods that all reach that limit may still differ on the barrier. Tunnelling, other conformers and a weakly bound molecule's free gliding are left out, so the spread isn't the whole error. These are single steps on an ideal face, and not rates of growth.", "celsius": [150, 250, 350], "pressures_Pa": {"precursor": 10, "inhibitor": 100, "co-reactant": 100}}, "surfaces": {"W(110)": {"is": "bare W(110)", "work_function_eV": {"r²SCAN+rVV10": 4.99}}, "AlN": {"is": "AlN(0001), with NH₂ on three in four of the top Al atoms and NH₃ on the rest", "note": "The slab is undoped, so the field of the crystal's spontaneous polarisation isn't screened by carriers. Its lowest empty level lies at its back, which narrows its gap and can take an adsorbate's electron.", "slab's_band_edges_from_the_vacuum_eV": {"r²SCAN+rVV10": {"highest_filled": -5.23, "lowest_empty": -2.34}, "HSE06-D3(BJ)": {"highest_filled": -5.87, "lowest_empty": -2.4}}}}, "precursor_on_the_clean_surfaces": {"W(110)": {"cell": "1.13 nm², 64 atoms before the gas, 3×3 k-points and 510 eV", "whole_molecule": {"held_by": "3 bonds between its Hf and the face's W and 3 bonds between its N and the face's W", "shortest_distances_Å": {"its Hf to the face's W": 2.97, "its N to the face's W": 2.3}, "its_most_stretched_bond": "Hf–N, by 7%", "bader_charge_of_the_bound_molecule_e": -0.37, "binding_energy_eV": {"r²SCAN+rVV10": -4.02, "rev-vdW-DF2": -3.41, "optB88-vdW": -3.36, "spread": "0.66 eV (16%)"}, "vibrations": "calculated", "desorption": {"log10_prefactor_per_second_at_250_C": 23.8, "log10_rate_constant_per_second": {"r²SCAN+rVV10": [-23.7, -14.6, -8.5], "rev-vdW-DF2": [-16.6, -8.8, -3.6], "optB88-vdW": [-15.9, -8.3, -3.2], "spread": [7.8, 6.3, 5.3]}}}, "fastest_reaction_by_r²SCAN+rVV10_at_250_C": {"equation": "Hf(NMe₂)₄ → C₈H₂₃HfN₄* + H*, by C–H scission", "sort": "scission of one of its C–H bonds", "lengths_at_its_top_Å": {"C–H, parting": 1.48}, "bader_charge_of_the_gas's_atoms_at_its_end_e": -1.24, "barrier_eV": {"r²SCAN+rVV10": 0.4, "rev-vdW-DF2": 0.37, "optB88-vdW": 0.44, "spread": "0.07 eV (18%)"}, "top_eV": {"r²SCAN+rVV10": -3.62, "rev-vdW-DF2": -3.04, "optB88-vdW": -2.92, "spread": "0.70 eV (19%)"}, "reaction_energy_eV": {"r²SCAN+rVV10": -4.89, "rev-vdW-DF2": -4.13, "optB88-vdW": -3.96, "spread": "0.93 eV (19%)"}, "vibrations": "calculated", "log10_prefactor_per_second_at_250_C": 13.2}, "log10_rate_of_the_fastest_reaction_per_site_per_second": {"r²SCAN+rVV10": [4.1, 4.1, 4.0], "rev-vdW-DF2": [4.1, 4.1, 4.0], "optB88-vdW": [4.1, 4.1, 4.0], "spread": [0.0, 0.0, 0.0]}, "other_reactions": [{"equation": "Hf(NMe₂)₄ → Hf(NMe₂)₃* + NMe₂*", "doubts": ["Some of these results are doubtful; see the notes after them."], "r²SCAN+rVV10": {"top_eV": -3.58, "reaction_energy_eV": -4.24}, "notes_on_the_results": {"doubts": ["At 250 °C its product mostly falls back.", "One of its bonds parts where no saddle was located, so its saddle is that of another stage."]}}]}, "AlN": {"cell": "1.00 nm², 144 atoms before the gas, 1×1 k-points and 510 eV", "whole_molecule": {"held_by": "no bond or hydrogen bond, going by distances", "shortest_distances_Å": {"its H to the face's H": 2.07}, "bader_charge_of_the_bound_molecule_e": 0.0, "binding_energy_eV": {"r²SCAN+rVV10": -0.78, "rev-vdW-DF2": -0.64, "optB88-vdW": -0.98, "HSE06-D3(BJ)": -0.8, "ωB97M-V": -0.89, "spread": "0.34 eV (44%)"}, "vibrations": "calculated", "desorption": {"log10_rate_constant_per_second": {"r²SCAN+rVV10": [11.8, "at once", "at once"], "rev-vdW-DF2": ["at once", "at once", "at once"], "optB88-vdW": [9.5, 11.5, 12.8], "HSE06-D3(BJ)": [11.6, "at once", "at once"], "ωB97M-V": [10.6, 12.4, "at once"]}}}, "fastest_reaction_by_r²SCAN+rVV10_at_250_C": {"equation": "N–H* + Hf(NMe₂)₄ → N–Hf(NMe₂)₃* + HNMe₂", "doubts": ["Some of these results are doubtful; see the notes after them."], "sort": "exchange of its NMe₂ with the face's N–H", "lengths_at_its_top_Å": {"N–H, parting": 1.39, "H–N, forming": 1.22, "Hf–N, forming": 2.54}, "barrier_eV": {"r²SCAN+rVV10": 0.66, "rev-vdW-DF2": 0.78, "optB88-vdW": 0.77, "HSE06-D3(BJ)": 0.74, "ωB97M-V": 0.71, "spread": "0.12 eV (18%)"}, "top_eV": {"r²SCAN+rVV10": -0.13, "rev-vdW-DF2": 0.14, "optB88-vdW": -0.21, "HSE06-D3(BJ)": -0.06, "ωB97M-V": -0.19, "spread": "0.35 eV (269%)"}, "reaction_energy_with_the_by_product_in_the_gas_eV": {"r²SCAN+rVV10": -1.3, "rev-vdW-DF2": -0.94, "optB88-vdW": -1.22, "HSE06-D3(BJ)": -1.4, "ωB97M-V": -1.63, "spread": "0.69 eV (53%)"}, "desorption_barrier_of_the_by_product_eV": "The products lie under 0.1 eV higher apart than where the path ended, which may be a strained state.", "vibrations": "calculated", "log10_prefactor_per_second_at_250_C": 11.1, "notes_on_the_results": {"doubts": ["A neighbouring proton served, and at the path's end its group hasn't got the reacting group's own in return.", "On its path the molecule comes near its periodic image, so the values include that contact."]}}, "log10_rate_of_the_fastest_reaction_per_site_per_second": {"r²SCAN+rVV10": [-4.1, -4.2, -4.2], "rev-vdW-DF2": [-7.3, -6.7, -6.3], "optB88-vdW": [-2.9, -3.2, -3.4], "HSE06-D3(BJ)": [-4.7, -4.6, -4.6], "ωB97M-V": [-2.8, -3.2, -3.5], "spread": [4.5, 3.5, 2.9]}}}, "inhibitor_on_the_clean_surfaces": {"W(110)": {"cell": "1.13 nm², 64 atoms before the gas, 3×3 k-points and 540 eV", "whole_molecule": {"held_by": "2 bonds between its O and the face's W and 4 bonds between its C and the face's W", "shortest_distances_Å": {"its O to the face's W": 2.07, "its C to the face's W": 2.24}, "its_most_stretched_bond": "C–O, by 20%", "bader_charge_of_the_bound_molecule_e": -1.05, "binding_energy_eV": {"r²SCAN+rVV10": -2.76, "rev-vdW-DF2": -2.35, "optB88-vdW": -2.26, "spread": "0.50 eV (18%)"}, "vibrations": "calculated", "desorption": {"log10_prefactor_per_second_at_250_C": 18.8, "log10_rate_constant_per_second": {"r²SCAN+rVV10": [-13.9, -7.7, -3.4], "rev-vdW-DF2": [-9.1, -3.8, -0.2], "optB88-vdW": [-8.0, -2.9, 0.6], "spread": [5.9, 4.8, 4.0]}}}, "fastest_reaction_by_r²SCAN+rVV10_at_250_C": {"equation": "butanal → C₄H₇O* + H*, by C–H scission", "doubts": ["Some of these results are doubtful; see the notes after them."], "sort": "scission of one of its C–H bonds", "lengths_at_its_top_Å": {"C–H, parting": 1.56}, "bader_charge_of_the_gas's_atoms_at_its_end_e": -1.64, "barrier_eV": {"r²SCAN+rVV10": 0.34, "rev-vdW-DF2": 0.33, "optB88-vdW": 0.36, "spread": "0.03 eV (9%)"}, "reaction_energy_eV": {"r²SCAN+rVV10": -3.08, "rev-vdW-DF2": -2.65, "optB88-vdW": -2.55, "spread": "0.53 eV (17%)"}, "vibrations": "calculated", "log10_prefactor_per_second_at_250_C": 13.2, "notes_on_the_results": {"doubts": ["By r²SCAN+rVV10 at 250 °C its H could return within a second, so its rate holds only if that H is carried off.", "Its reaction energy is that of a lower form of the product, to which no way was calculated."]}}}}, "inhibitor_layers": {"W(110)": {"form": "a layer of C₄H₇O from butanal, held by O–W and C–W bonds (butanal → C₄H₇O* + ½ H₂)", "height_Å": 5.2, "bonds_to_the_face": {"C–W": {"mean_Å": 2.38}, "O–W": {"for_each_molecule": 1.5, "mean_Å": 2.09}}, "share_of_the_face_hidden_from_above": 0.92, "widest_opening_from_above_Å": 1.2, "widest_opening_with_one_missing_Å": 2.7, "energy_of_adding_the_first_eV": {"r²SCAN+rVV10": -2.32, "rev-vdW-DF2": -2.05, "optB88-vdW": -1.98, "spread": "0.34 eV (15%)"}, "loss_by_H₂O": {"equation": "C₄H₇O* + H₂O → butanal + OH*", "doubts": ["Some of these results are doubtful; see the notes after them."], "top_eV": {"r²SCAN+rVV10": 0.64, "rev-vdW-DF2": 0.76, "optB88-vdW": 0.74, "spread": "0.12 eV (19%)"}, "reaction_energy_with_the_by_product_in_the_gas_eV": {"r²SCAN+rVV10": 1.0, "rev-vdW-DF2": 0.95, "optB88-vdW": 0.92, "spread": "0.08 eV (8%)"}, "vibrations": "calculated", "log10_rate_per_molecule_per_second": {"r²SCAN+rVV10": [-6.5, -5.0], "rev-vdW-DF2": [-7.9, -6.1, -4.9], "optB88-vdW": [-7.7, -4.8]}, "notes_on_the_results": {"doubts": ["A stretch of its way has no located saddle, and a higher one may lie there.", "The layer is crowded, in that its weakest molecule gains 0.4 eV less than a lone one in r²SCAN+rVV10. Any one molecule's loss can relieve that, so a fast loss may only thin the layer."]}}}, "AlN": {"no_layer": "No layer was built, since by r²SCAN+rVV10 the whole molecule leaves within a second even at 100 °C, and no reaction that was found would leave a lasting product within an hour at 1 kPa and up to 400 °C."}}, "precursor_on_a_full_layer": {"W(110)": {"cell": "1.48 nm², with 156 atoms in the slab and its layer, 2×2 k-points and a cutoff of 540 eV", "whole_molecule": {"held_by": "no bond or hydrogen bond, going by distances", "shortest_distances_Å": {"its H to an inhibitor's O": 2.33}, "height_of_its_Hf_above_the_undisturbed_layer's_highest_heavy_atom_Å": 2.5, "bader_charge_of_the_bound_molecule_e": 0.03, "binding_energy_eV": {"r²SCAN+rVV10": -0.71, "rev-vdW-DF2": -0.57, "optB88-vdW": -0.91, "spread": "0.34 eV (48%)"}, "vibrations": "estimated", "desorption": {"log10_rate_constant_per_second": {"r²SCAN+rVV10": [11.9, "at once", "at once"], "rev-vdW-DF2": ["at once", "at once", "at once"], "optB88-vdW": [9.6, 11.4, 12.7]}}}, "fastest_reaction_by_r²SCAN+rVV10_at_250_C": {"equation": "Hf(NMe₂)₄ → C₈H₂₃HfN₄* + H*, by C–H scission", "doubts": ["Some of these results are doubtful; see the notes after them."], "sort": "scission of one of its C–H bonds", "lengths_at_its_top_Å": {"C–H, parting": 1.7}, "barrier_eV": {"r²SCAN+rVV10": 1.41, "rev-vdW-DF2": 1.43, "optB88-vdW": 1.46, "spread": "0.05 eV (4%)"}, "top_eV": {"r²SCAN+rVV10": 0.7, "rev-vdW-DF2": 0.86, "optB88-vdW": 0.55, "spread": "0.31 eV (44%)"}, "reaction_energy_eV": {"r²SCAN+rVV10": -0.09, "rev-vdW-DF2": 0.08, "optB88-vdW": -0.21, "spread": "0.29 eV"}, "vibrations": "estimated", "log10_prefactor_per_second_at_250_C": 10.6, "notes_on_the_results": {"doubts": ["By r²SCAN+rVV10 at 250 °C its H could return within a second, so its rate holds only if that H is carried off.", "Its saddle wasn't followed down to the reactants and the products.", "Its product has a HfC₈H₂₃N₄ with no bond to the face or the layer. Whether that would stay wasn't calculated."]}}, "log10_rate_of_the_fastest_reaction_per_site_per_second": {"r²SCAN+rVV10": [-11.7, -10.4, -9.5], "rev-vdW-DF2": [-13.6, -11.9, -10.8], "optB88-vdW": [-10.0, -9.0, -8.3], "spread": [3.6, 2.9, 2.5]}, "other_reactions": [{"equation": "Hf(NMe₂)₄ → Hf(NMe₂)₃* + NMe₂*", "doubts": ["Its way in between the inhibitors wasn't followed all the way from the gas, and may have a higher point.", "Some of these results are doubtful; see the notes after them."], "r²SCAN+rVV10": {"top_eV": 2.38, "reaction_energy_eV": 0.44}, "notes_on_the_results": {"doubts": ["The search moved inhibitors by up to 3.6 Å across the face, and the energies include that. No barrier to those moves was calculated, so the layer may block more than this shows."]}}]}}, "precursor_on_a_layer_with_one_molecule_missing": {"W(110)": {"cell": "1.48 nm², with 144 atoms in the slab and its layer, 2×2 k-points and a cutoff of 540 eV", "whole_molecule": {"held_by": "no bond or hydrogen bond, going by distances", "shortest_distances_Å": {"its H to the face's W": 2.32}, "height_of_its_Hf_above_the_undisturbed_layer's_highest_heavy_atom_Å": 1.0, "bader_charge_of_the_bound_molecule_e": 0.08, "binding_energy_eV": {"r²SCAN+rVV10": -1.18, "rev-vdW-DF2": -0.93, "optB88-vdW": -1.3, "spread": "0.37 eV (31%)"}, "vibrations": "estimated", "desorption": {"log10_prefactor_per_second_at_250_C": 19.1, "log10_rate_constant_per_second": {"r²SCAN+rVV10": [6.4, 8.8, 10.5], "rev-vdW-DF2": [9.3, 11.2, 12.4], "optB88-vdW": [5.0, 7.7, 9.5], "spread": [4.3, 3.5, 2.9]}}}, "fastest_reaction_by_r²SCAN+rVV10_at_250_C": {"equation": "Hf(NMe₂)₄ → C₈H₂₃HfN₄* + H*, by C–H scission", "doubts": ["Some of these results are doubtful; see the notes after them."], "sort": "scission of one of its C–H bonds", "lengths_at_its_top_Å": {"C–H, parting": 1.58}, "barrier_eV": {"r²SCAN+rVV10": 0.73, "rev-vdW-DF2": 0.74, "optB88-vdW": 0.92, "spread": "0.19 eV (26%)"}, "top_eV": {"r²SCAN+rVV10": -0.45, "rev-vdW-DF2": -0.2, "optB88-vdW": -0.38, "spread": "0.25 eV (56%)"}, "vibrations": "estimated", "log10_prefactor_per_second_at_250_C": 11.3, "notes_on_the_results": {"doubts": ["By r²SCAN+rVV10 at 250 °C its H could return within a second, so its rate holds only if that H is carried off."]}}, "log10_rate_of_the_fastest_reaction_per_site_per_second": {"r²SCAN+rVV10": [2.7, 1.4, 0.6], "rev-vdW-DF2": [-0.3, -1.1, -1.5], "optB88-vdW": [1.8, 0.7, 0.0], "spread": [3.0, 2.5, 2.1]}, "other_reactions": [{"equation": "Hf(NMe₂)₄ → Hf(NMe₂)₃* + NMe₂*", "r²SCAN+rVV10": {"top_eV": -0.85}, "notes_on_the_results": {"doubts": ["At 250 °C its product mostly falls back."]}}, {"equation": "[C₄H₇O]* + Hf(NMe₂)₄ → NMe₂* + [C₄H₇O]Hf(NMe₂)₃*, where the inhibitor's group is in square brackets"}]}}, "comparison": {"about": "These are calculated steps on ideal slabs, and no forecast of whether or where a film grows, even where the methods agree. A rule that we built on such steps called 22 of 50 published cases of selective deposition rightly (44%), where always saying “no selectivity” gets 25. What follows comes from the same states as the rates above. The precursor's uptake is how often an empty site gains it for at least a second. Where the bound molecule stays that long, every collision is assumed to count, less any that a calculated saddle before that state turns back. Otherwise it's the collisions times the chance of its likeliest reaction that leaves its central atom there. It has a range where a product can fall back or carry that atom off, or where the whole molecule, if it ignored its neighbours, would fill most sites but leaves within a second, as the further step that uses that state up takes a second or no time. Where r²SCAN+rVV10 has a by-product leave within that second, its calculated exit is the further step, and gives no range. By our own criterion the inhibitor stays where a lone molecule takes the layer's form within 100 s at 100 Pa, and then can't return to the gas within a second. A form that loses an H to a metal, or an acidic one to a bare metallic nitride's N or a metal's adsorbed O (whose hop to the metal is assumed), stays instead unless it's over 0.2 eV uphill in free energy, with that H adsorbed or gone as H₂ at 0.1 Pa, and always where we lack the H's energy. The layer is then taken to be complete, unless heat removes one of its molecules, or takes one over the top of a scission on a metal (other than a β hydrogen's), within a second, which may only thin it, and the precursor then has no rate. Nor has it where a form that wouldn't last crosses such a top, or loses one of two fragments other than H, sooner than it returns to the gas. Otherwise, where no form stays the surface is taken to be clean, though a few molecules may still break there, and where only another form does, whose layer wasn't calculated, the precursor has no rate. A layer is full by our own cut-off on what a further molecule gains, and a missing molecule's site is as it was before the inhibitor came. Further bonds, cross-links and reactions of a molecule's leftover ligands are left out, and only a few sorts of loss were searched. A form that has given off a by-product is assumed not to return, though on a hydroxylated oxide it might, by taking a neighbouring OH's proton.", "the_inhibitor's_fate": {"W(110)": {"note": "These leave out its decomposition, which has no calculated rate.", "r²SCAN+rVV10": ["stays unless it decomposes", "stays unless it decomposes", "stays unless it decomposes"], "rev-vdW-DF2": ["stays unless it decomposes", "stays unless it decomposes", "stays unless it decomposes"], "optB88-vdW": ["stays unless it decomposes", "stays unless it decomposes", "stays unless it decomposes"]}, "AlN": {"r²SCAN+rVV10": ["reacts too slowly to stay", "reacts too slowly to stay", "reacts too slowly to stay"], "rev-vdW-DF2": ["reacts too slowly to stay", "reacts too slowly to stay", "reacts too slowly to stay"], "optB88-vdW": ["reacts too slowly to stay", "reacts too slowly to stay", "reacts too slowly to stay"], "HSE06-D3(BJ)": ["reacts too slowly to stay", "reacts too slowly to stay", "reacts too slowly to stay"], "ωB97M-V": ["reacts too slowly to stay", "reacts too slowly to stay", "reacts too slowly to stay"]}}, "log10_of_the_precursor's_uptake_on_W(110)_over_that_on_AlN": {"without the inhibitor": {"r²SCAN+rVV10": [8.2, 8.2, 8.2], "rev-vdW-DF2": [11.4, 10.8, 10.4], "optB88-vdW": [7.1, 7.3, 7.4], "spread": [4.3, 3.5, 3.0]}}, "at_250_C": {"the inhibitor": "By r²SCAN+rVV10, on W(110) the inhibitor stays unless it decomposes, and on AlN it reacts too slowly to stay. On W(110) no rate is given for the layer's loss by heat. On AlN the inhibitor might stay by a reaction that was only partly calculated.", "without the inhibitor": "By r²SCAN+rVV10, on W(110) the precursor binds by 4.0 eV and stays, and is assumed to be taken up at every collision, which is an upper limit, as any barrier on its way in is left out. On AlN the precursor is taken up by reacting (N–H* + Hf(NMe₂)₄ → N–Hf(NMe₂)₃* + HNMe₂), at about 10^-4 s⁻¹. Its calculated uptake is at least tenfold faster on W(110) by all 3 methods."}}, "run_times": {"about": "Measured hours of all the calculations that this pair draws on, most of which other records share. A card is a GPU.", "programs": ["dft", "dft", "PET-MAD-S 1.6.0", "simple-dftd3 1.7"], "r²SCAN+rVV10": {"core_hours": 1089.36}, "rev-vdW-DF2": {"core_hours": 115.63}, "optB88-vdW": {"core_hours": 117.63}, "HSE06-D3(BJ)": {"core_hours": 0.18, "card_hours": 0.07}, "ωB97M-V": {"core_hours": 0.58, "card_hours": 0.11}, "searches, and other runs": {"core_hours": 494.21, "card_hours": 0.29}}}